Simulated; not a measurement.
{"formula": "C6H11O5N", "space_group": "P1", "property": "lattice thermal conductivity", "of": {"temperature_K": 600}, "method": {"name": "the phonons' Boltzmann equation with three-phonon, four-phonon and isotope scattering, and wave-like tunnelling between branches, on forces from r²SCAN+rVV10", "program": "The DFT code, phono3py 4.13 and FourPhonon 1.3, with our own scripts for the force constants", "known_error": "In our tests near 300 K, some in PBEsol, crystals that were too anharmonic for this method or had imaginary modes came out at 0.3 to 4 times the measured value."}, "notes": ["An element's sites are numbered in the order in which the structure lists them.", "Wavevectors q are in the reciprocal axes of the conventional cell.", "The remaining notes are on the crystal's structure and ground state.", "In a crystal of molecules, the gap in r²SCAN+rVV10 was typically 35 to 45% narrower than by G₀W₀ in our tests."], "caution": "Some of these results are doubtful; see the notes after them.", "values": {"conductivity_W_per_m_K": null}, "structure": {"cell": {"a": 5.387, "b": 5.767, "c": 6.48, "alpha": 103.04, "beta": 104.6, "gamma": 103.73}, "sites": [["C", "1a", 0, 0, 0], ["C", "1a", 0.0159, 0.7896, 0.1052], ["C", "1a", 0.0889, 0.9239, 0.3574], ["C", "1a", 0.2344, 0.201, 0.3931], ["C", "1a", 0.5213, 0.2959, 0.5507], ["C", "1a", 0.7272, 0.0466, 0.9826], ["H", "1a", 0.0265, 0.9624, 0.8353], ["H", "1a", 0.1137, 0.3127, 0.451], ["H", "1a", 0.1988, 0.3868, 0.1423], ["H", "1a", 0.2226, 0.8413, 0.4537], ["H", "1a", 0.3107, 0.7489, 0.9755], ["H", "1a", 0.4104, 0.2189, 0.1358], ["H", "1a", 0.5149, 0.2795, 0.7146], ["H", "1a", 0.5901, 0.6603, 0.6689], ["H", "1a", 0.6389, 0.1808, 0.4925], ["H", "1a", 0.7812, 0.7469, 0.4334], ["H", "1a", 0.8206, 0.6445, 0.0468], ["O", "1a", 0.2135, 0.6768, 0.0677], ["O", "1a", 0.5215, 0.8699, 0.847], ["O", "1a", 0.6507, 0.5468, 0.5672], ["O", "1a", 0.7238, 0.2475, 0.1015], ["O", "1a", 0.8572, 0.9141, 0.4224], ["N", "1a", 0.2261, 0.2204, 0.1629]], "relaxed_in": "r²SCAN+rVV10", "starting_structure": "a measured one from the Crystallography Open Database"}, "ground_state": {"method": "r²SCAN+rVV10", "program": "dft", "energy_above_hull_meV_per_atom": 180, "magnetic_order": "none"}, "notes_on_the_results": {"notes": ["The conductivity isn't settled, since the calculation gives its phonons a mean width of 41.1% of their frequencies, counting none as over 100%, which is too wide for the method, whose limit is 8%. That width may be the method's error, since the crystal has stiff bonds, with phonons up to 3463 cm⁻¹, and where such bonds swing, as in a molecular ion, this method can overstate four-phonon scattering. Without four-phonon scattering, whose calculated rates are unsure once they are so high, the mean width would be 5.2%. The fitted force constants give no imaginary phonon.", "Much of the heat would pass by tunnelling between modes, which this method overestimates in a crystal of weakly bound layers, chains or molecules. The solution itself came to 2.91 W/(m K), as a mean over directions. That and the figures below may be far off, and count as no values. In our tests, crystals that were too anharmonic mostly came out at 0.4 to 0.9 times their measured conductivities, but CuI at 4 times. The force constants were fitted to the forces in 296 randomly displaced supercells, with Born charges found by perturbation theory with r²SCAN.", "By direction, the solution came to 3.15 W/(m K) along a, 2.82 along b and 3.09 along c, and its principal values are 2.19, 2.76 and 3.77. The lowest lies 38° from the normal to b and c. The lowest isn't settled, since much of it is tunnelling between modes, which this method overestimates across weakly bound layers or chains. The middle principal value, 2.76, may be too high, since 97% of it is tunnelling between modes, which this method overestimates across weakly bound chains or molecules.", "The heat capacity is 3.10 MJ/(m³ K). In displacements as large as classical thermal motion's, the cubic forces are 17% of the harmonic ones. The strongest bonds set that figure, which says little of a loosely held atom. Over all the modes, most of which carry little heat, the phonons' widths are on average 41.1% of their frequencies, and would be 5.2% without four-phonon scattering. Four-phonon collisions make 66% of the scattering of those that carry the heat.", "Half of the heat is carried by phonons below 51 cm⁻¹, and nine tenths below 401, in a spectrum that reaches 3463 and whose widest gap runs from 1670 to 2874. Half is carried by free paths of over 0.40 nm, in modes that hold 0.74% of the heat capacity. Half is carried by phonons that are faster than 2.1 km/s, and half by those that live longer than 0.25 ps. These medians follow whichever modes still carry the heat, so more scattering can raise them.", "By frequency, in steps of 200 cm⁻¹ from zero, the shares of the heat are 78, 12, 2, 0, 1 and 3%, with 4% above 1200. By branch, counted from the lowest at each wavevector, the first 6 carry 26, 24, 10, 3, 6 and 4%, and the other 63 together 27%.", "These are the 8 modes with the largest shares of the heat on this mesh of 245 wavevectors, each with its number of equivalent wavevectors, its frequency, speed and lifetime, and their joint share: branch 1 at q = (0, 1/7, 0), ×2, 23 cm⁻¹, 2.6 km/s, 2.7 ps, 7.1%; branch 2 at q = (0, 1/7, 0), ×2, 25 cm⁻¹, 2.5 km/s, 2.5 ps, 6.4%; branch 3 at q = (1/7, 0, 0), ×2, 51 cm⁻¹, 4.8 km/s, 0.48 ps, 4.8%; branch 2 at q = (1/7, 0, 0), ×2, 27 cm⁻¹, 2.6 km/s, 1.2 ps, 3.3%; branch 1 at q = (0, 0, 1/5), ×2, 22 cm⁻¹, 2.2 km/s, 1.2 ps, 3.1%; branch 2 at q = (1/7, −1/7, 0), ×2, 36 cm⁻¹, 3.0 km/s, 0.73 ps, 2.9%; branch 2 at q = (0, 0, 1/5), ×2, 27 cm⁻¹, 2.6 km/s, 0.74 ps, 2.6%; branch 1 at q = (0, 1/7, −1/5), ×2, 28 cm⁻¹, 2.5 km/s, 0.88 ps, 2.5%. The modes nearest Γ also stand for the longer waves that the mesh misses, so their shares, and those of the lowest frequencies, depend on the mesh. The four-phonon rates are sampled at random, so the lifetime and share of a mode that is scattered mostly that way can be far off.", "It would be 13% higher without four-phonon scattering, the same with one isotope of each element, and the same by relaxation times. Tunnelling between modes gives 97% of it, or 2.8 W/(m K), which is left out of the shares of the heat above. In grains of 100 nm, whose walls scatter every phonon, it is 2.91 W/(m K), or 100% as much. That includes 2.8 W/(m K) of tunnelling, which was calculated again with the walls' scattering added to the modes' widths. Of the heat in those grains, tunnelling aside, half is carried below 51 cm⁻¹ and nine tenths below 402, and the lowest three branches carry 58%. Tunnelling isn't calculated again for the mean values without four-phonon scattering and with one isotope of each element, but is held at 2.8 W/(m K).", "By the fitted force constants, the lowest optical mode at Γ is 78 cm⁻¹, with 83% of its kinetic energy on O (46% on O1 and 19% on O5) and 12% on C; and the lowest mode of the waves that double the cell, at q = (1/2, 0, 1/2), is 21 cm⁻¹, with 79% of its kinetic energy on O (36% on O1 and 27% on O5) and 13% on C. Under 40 cm⁻¹ the fit can be off by tens of cm⁻¹, and can hide a weak instability. A mode can be low because its atoms are heavy, so these shares needn't show which atom is held most loosely.", "At 600 K its phonons are strongly damped. Heat then also shifts their frequencies, which is left out, and can change the value by a third or more. The widths and the four-phonon share may be too high, and the conductivity too low, since the crystal has stiff bonds, with phonons up to 3463 cm⁻¹, and where such bonds swing, as in a molecular ion, this method can overstate four-phonon scattering. Hydrogen's zero-point motion is large, and its effect on the force constants is left out. In our test, r²SCAN gave LiH 1.5 times its measured conductivity, and NaH 3 times a pressed pellet's.", "Its harmonic spectrum, by frozen waves, leaves it unsettled whether any mode is imaginary. The lowest came out at 18i cm⁻¹ at q = (1/2, 0, 1/2)."]}, "run_times": {"this_property": ["Drawing of randomly displaced supercells: 9 s on 4 vCPUs (Intel Xeon).", "r²SCAN+rVV10 single point, 296 runs: from 4 s (69 atoms, 2×2×2 k-mesh) to 22 s (115 atoms, 2×2×2 k-mesh) on 16 vCPUs, summing to 43 min.", "r²SCAN+rVV10 single point, 4 runs (69 atoms, 4 k-points): 15 to 26 s each on 4 vCPUs (Intel Xeon), summing to 82 s.", "r²SCAN DFPT permittivity and Born charges with their ground state (23 atoms, 60 k-points, further k-points of its own for the field's response): 17 s on 16 vCPUs (Intel Xeon).", "phono3py and FourPhonon, phonon Boltzmann transport with three-phonon scattering and randomly sampled four-phonon processes, after a fit of force constants to given forces (23 atoms, 245 three-phonon q-points): 83 min on 16 vCPUs (Intel Xeon).", "Together these used 34 vCPU-hours."]}}